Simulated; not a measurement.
{"formula": "ZrMo2O8", "space_group": "P-3m1", "property": "surface energy and band edges", "of": {"face": "(0 0 0 1)", "termination": "O, with Mo at 1.70 Å beneath it as cut"}, "method": {"name": "r²SCAN+rVV10 on a slab, with HSE06 for the band edges that are marked so", "program": "dft", "known_error": "In our tests on ten faces, ionisation energies were on average 0.4 eV off in HSE06 and 0.8 in r²SCAN, and up to 1.1 and 1.7 too low (MgO), and seven faces' affinities 0.3 and 0.4 eV off on average, and up to 0.9 and 1.2; the surface energy is untested."}, "notes": ["Layers, chains or molecules can stay where the learned potential left them, with forces under the limit, so the outer atoms' moves are unsure.", "The cut isn't flat, but goes round some atoms.", "The cut breaks no bond between nearest neighbours.", "The slab is bare and stoichiometric. A learned potential (PET-OMat) chose its cut and starting positions, from which r²SCAN+rVV10 relaxed it, with its middle held. A reconstruction may have been missed.", "The remaining notes are on the crystal's structure and ground state.", "In a wide-gap oxide of Ti, V, Nb, Ta, Mo or W, the gap in r²SCAN+rVV10 is typically 0 to 15% below the measured edge of absorption, by our tests."], "caution": "The crystal's structure or ground state is in some doubt; see the notes after the results.", "values": {"surface_energy_J_per_m2": 0.25, "cleavage_energy_meV_per_A2": 31.1, "ionisation_energy_eV": 9.15, "electron_affinity_eV": 5.54, "ionisation_energy_hse06_eV": 9.93, "electron_affinity_hse06_eV": 5.31, "gap_at_face_eV": 3.61, "tensile_surface_stress_averaged_over_directions_N_per_m": 0.2, "outer_atoms_move_out_from_slab_middle_A": {"O": 0.02}}, "structure": {"cell": {"a": 5.923, "c": 5.526}, "sites": [["Zr", "1a", 0, 0, 0], ["Mo", "2d", "1/3", "2/3", 0.3111], ["O", "2d", "1/3", "2/3", 0.6189], ["O", "6i", 0.1677, 0.8323, 0.2109]], "relaxed_in": "r²SCAN+rVV10", "starting_structure": "a calculated one from the Materials Project", "slab": {"atoms": 33, "thickness_A": 16.6, "surface_cell": {"a": 5.92, "b": 5.92, "gamma": 120.0}}}, "ground_state": {"method": "r²SCAN+rVV10", "program": "dft", "energy_above_hull_meV_per_atom": 33, "magnetic_order": "none"}, "notes_on_the_results": {"notes": ["The remaining notes are on the crystal's structure and ground state.", "The crystal lies 33 meV per atom above another structure of this formula, a measured one (COD 1540280) in space group C2/c."]}, "run_times": {"this_property": ["The learned potential PET-OMat, first guess at the structure, which DFT may not use (11 atoms): 7 s on 4 vCPUs (AMD EPYC).", "The learned potential PET-OMat, screening and relaxations of candidate slabs (at most 128 atoms, 12 faces): 4.4 min on 16 vCPUs (Intel Xeon).", "r²SCAN+rVV10 relaxation in a fixed cell, 2 runs (9 k-points, cell with vacuum): 28 s (33 atoms, 4 steps) and 30 s (22 atoms, 5 steps) on 16 vCPUs (AMD EPYC).", "r²SCAN+rVV10 single point, 4 runs: from 9 s (11 atoms, 80 k-points) to 80 s (33 atoms, 16 k-points, cell with vacuum) on 4 vCPUs, summing to 2.5 min.", "r²SCAN+rVV10 single point with band energies (33 atoms, 16 k-points, bands at 12 k-points, cell with vacuum): 30 s on 16 vCPUs (Intel Xeon).", "r²SCAN+rVV10 single point with band energies (11 atoms, 48 k-points, bands at 1 k-point): 9 s on 4 vCPUs (Intel Xeon).", "HSE06 single point with band energies (11 atoms, 48 k-points, bands at 1 k-point): 18 s on 16 vCPUs (AMD EPYC).", "HSE06 single point (22 atoms, 9 k-points, cell with vacuum): 79 s on 16 vCPUs (Intel Xeon).", "Together these used 2.2 vCPU-hours."]}}